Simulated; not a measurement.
{"property": "hyperfine couplings of a paramagnetic defect, as ESR and ENDOR would see them", "host": "wurtzite GaN", "formula": "GaN", "defect": "a vacancy of Ga next to a vacancy of N", "symbol": "v_Ga–v_N", "charge": -1, "spin_S": "1/2", "method": "Every coupling is calculated by DFT, and not measured, in the plane-wave PAW program VASP 6.6.1 (a patched build), with the tensors as in Szász, Hornos, Marsman and Gali (Phys. Rev. B 88, 075202). Each is under its method's name: the screened hybrid HSE06; DD-PBE0, an unscreened hybrid with a share of 1/ε∞ = 0.184 of exact exchange (with ε∞ from r²SCAN in our DFT code); the meta-GGA r²SCAN; or the GGA PBEsol. With less exact exchange a trapped carrier tends to spread further. The cell has 156 sites, on r²SCAN's lattice from our DFT code, with the Γ point alone, a cutoff of 405 eV and the PAW files Ga_d_GW and N. The starting structure and the spin came from an earlier search over sites, shapes and spins, in r²SCAN and HSE06 in our DFT code. HSE06 relaxed it at that spin, aiming at forces under 0.05 eV/Å. Each method was then made self-consistent at that one structure and spin, from HSE06's orbitals. To show the one k-point's error, which is probably smaller in the hybrids, PBEsol was also run on a 2×2×2 Monkhorst–Pack mesh. The contact term includes VASP's perturbative term for the core's polarisation at N, which VASP finds with a GGA's potential in every method. It leaves out the frozen core's polarisation at Ga. The calculation is scalar-relativistic, with no spin–orbit coupling, and so has no g shift and no orbital term. It has no vibrations either. Nuclear spins, moments and abundances are from EasySpin's table, after Stone (IAEA INDC(NDS)-0658 and 0650).", "lab_check": "For nuclei other than transition-metal guests' own, the method passed its check against 73 measured couplings of 45 centres: HSE06's median error in a coupling's size was 7%, with 65 within 30%. DD-PBE0's was 7%, r²SCAN's 10% and PBEsol's 19%. HSE06's median error in 16 measured quadrupole couplings' sizes was 8%, and 58 of 71 centres had the point group of their source's model. Signs weren't checked, and many of the measured values were read from abstracts or from others' tables. Another 8 measured centres have no finished calculation.", "known_error": "In tests in HSE06 on a few centres, the largest coupling of the atom with the most spin changed by up to 7% in a cell twice as large (5 centres, in SiC, AlN, Si₃N₄ and HfO₂), by up to 3% with a higher cutoff and finer grids (9 centres), and by under 1% when relaxed further (10). In the first two of those tests, weaker couplings changed by up to 11% and 6%. All of those were at the Γ point. For five more centres in smaller cells of InGaZnO₄, In₂O₃ and ZnO, three of them at a mean-value point, the higher cutoff and finer grids changed none by over 4%. In narrower gaps the spin reaches further, and the errors are larger: for Se⁺ in Si, in PBEsol, 512 sites on a mesh changed the nearest Si's coupling by about 20%, and a weaker one by over a factor of two. Each PAW file was tested on a few small radicals or free ions, against all-electron X2C in PySCF in the same functional, with the coupling's operator by our own code. Each isotope below has VASP's error in a for the worst test with s-like spin, and for the worst with pure p or d spin, whose a comes from polarisation alone, where there was such a test. Those errors are percentages of the all-electron HSE06 value, and a positive one lies on the side away from zero. With p or d spin, much of r²SCAN's and PBEsol's difference from HSE06 in a is this error in the core's treatment, so b and the atoms' spins compare the functionals more fairly. The field gradients weren't tested in that way. Quadrupole couplings of B, Zn, Ga, Ge and In may be somewhat off. Searching 61 defects again, with three times the random moves, found a lower state at 7 of their 183 stable charges (4%).", "definitions": "Couplings are for H = S·A·I, with the state's whole spin S, and include the sign of the isotope's magnetic moment. The isotropic part a is the contact term. The axial part b is half of the dipolar principal value of largest size, so an axial tensor has a + 2b along its axis and a − b across it. At g = 2, 28.0 MHz splits a line by 1 mT. Vzz is the electric field gradient's principal value of largest size, and η is |Vxx − Vyy|/|Vzz|. In the methods other than HSE06, b and Vzz are from the principal values whose axes lie nearest to HSE06's. An atom's spin is the net spin, in electrons, of all the space that is nearer to it than to any other atom, so a vacancy's is shared among its neighbours. The parts by angular momentum are those within its PAW sphere, which misses much of a diffuse orbital and can take in some of a neighbour's. Places are in Å from the defect's middle. They and the axes are in the Cartesian frame of the primitive cell below. A small v is a vacancy.", "structure_in_HSE06": {"in_words": "A 4-fold site of N is empty. A 4-fold site of Ga is empty. The two empty sites are 1.95 Å apart.", "atoms_as_element_x_y_z_spin": ["Ga 1.48 -1.82 0.27 0.00", "Ga -1.50 -1.81 0.27 0.00", "Ga 0.00 -0.95 -2.18 0.00", "N -1.68 1.91 -0.36 0.03", "N 0.02 0.92 2.39 0.03", "N 1.81 1.97 -0.40 0.85"]}, "spin_on_all_atoms_by_element": {"HSE06": {"Ga": -0.01, "N": 1.01}, "DD-PBE0": {"Ga": -0.01, "N": 1.01}, "r²SCAN": {"Ga": -0.02, "N": 1.02}, "PBEsol": {"Ga": 0.01, "N": 0.99}, "PBEsol on the mesh": {"Ga": 0.01, "N": 0.99}}, "isotopes": {"¹⁴N": {"I": "1", "γ/2π_MHz/T": 3.078, "Q_barn": 0.02044, "natural_abundance_percent": 99.632, "tests_on_radicals": {"with s-like spin": {"all_electron_a_in_HSE06_MHz": 127, "VASP's_error_percent": {"HSE06": 2, "r²SCAN": 13, "PBEsol": 5}}, "with pure p spin": {"all_electron_a_in_HSE06_MHz": 26.2, "VASP's_error_percent": {"HSE06": 6, "r²SCAN": 67, "PBEsol": 22}}, "VASP's_error_in_b_in_HSE06_percent": 3}}, "⁶⁹Ga": {"I": "3/2", "γ/2π_MHz/T": 10.248, "Q_barn": 0.171, "natural_abundance_percent": 60.108, "tests_on_radicals": {"with s-like spin": {"all_electron_a_in_HSE06_MHz": 1783, "VASP's_error_percent": {"HSE06": -1, "r²SCAN": -3, "PBEsol": 0}}, "with pure p spin": {"all_electron_a_in_HSE06_MHz": -310, "VASP's_error_percent": {"HSE06": 22, "r²SCAN": 31, "PBEsol": 5}}, "VASP's_error_in_b_in_HSE06_percent": -2}}}, "about_the_shells": "No symmetry was imposed on the runs. The approximate point group has those of the crystal's operations that keep the nearby atoms within 0.07 Å (0.2 Å in a flexible network, if its bonds match), and the main spins and their couplings within 15%, in HSE06 or on a mesh if one was run. Spins and tensors are averaged over it, since the supercell and its k-point often have less symmetry than the defect. Where they split like nuclei by more than that, the group found is too low. A shell is the nuclei of one element that lie about as far from the defect's middle and whose principal values match within about 5% of the largest, by symmetry or by chance. Its values are their mean, and its place, neighbours and axis are those of one of them. Only the defect's own atoms, those with the most spin and the most strongly coupled are given, and none that lies nearly as close to the defect's image in the next cell. The values are for one frozen structure, whose spin can be gathered on fewer atoms than ESR finds. A real centre that hops or tunnels between like distortions shows their average, and one on another of the host's sites may differ.", "approximate_point_group": "C1", "shells": [{"nucleus": "¹⁴N", "count": 1, "role": "the one with the most spin in HSE06", "place_Å": "1.81 1.97 -0.40", "neighbours": "3 Ga at 1.92 to 1.93 Å", "spin_on_each_atom": {"HSE06": 0.847, "DD-PBE0": 0.814, "r²SCAN": 0.779, "PBEsol": 0.608, "PBEsol on the mesh": 0.611}, "spin_in_its_sphere_in_HSE06": {"s": 0.024, "p": 0.539}, "isotropic_a_MHz": {"HSE06": 37.1, "DD-PBE0": 33.8, "r²SCAN": 59.1, "PBEsol": 23.1, "PBEsol on the mesh": 23.3}, "core's_part_of_a_in_HSE06_MHz": -39.1, "axial_b_MHz": {"HSE06": 38.5, "DD-PBE0": 37.3, "r²SCAN": 36.1, "PBEsol": 27.6, "PBEsol on the mesh": 27.7}, "principal_values_in_HSE06_MHz": [114, -1.4, -1.34], "axis_of_b_in_HSE06": "0.83 0.46 -0.33", "quadrupole_coupling_eQVzz/h_MHz": {"HSE06": 4.21, "DD-PBE0": 3.96, "r²SCAN": 3.63, "PBEsol": 2.19, "PBEsol on the mesh": 2.19}, "η_in_HSE06": 0.04}, {"nucleus": "⁶⁹Ga", "count": 1, "place_Å": "3.20 0.89 0.36", "from_the_nearest_atom_with_the_most_spin_Å": 1.92, "neighbours": "4 N at 1.92 to 1.96 Å", "spin_on_each_atom": {"HSE06": -0.004, "DD-PBE0": -0.003, "r²SCAN": -0.005, "PBEsol": -0.001, "PBEsol on the mesh": -0.001}, "spin_in_its_sphere_in_HSE06": {"s": -0.006, "p": -0.011, "d": 0.009}, "isotropic_a_MHz": {"HSE06": -101, "DD-PBE0": -96.3, "r²SCAN": -101, "PBEsol": -75.9, "PBEsol on the mesh": -74.6}, "axial_b_MHz": {"HSE06": 1.11, "DD-PBE0": 0.98, "r²SCAN": 0.95, "PBEsol": 0.96, "PBEsol on the mesh": 0.95}, "principal_values_in_HSE06_MHz": [-103, -102, -99.2], "axis_of_b_in_HSE06": "0.11 0.83 -0.54", "quadrupole_coupling_eQVzz/h_MHz": {"HSE06": 11.8, "DD-PBE0": 11.7, "r²SCAN": 11.4, "PBEsol": 11.0, "PBEsol on the mesh": 11.1}, "η_in_HSE06": 0.36}, {"nucleus": "⁶⁹Ga", "count": 1, "place_Å": "1.57 3.72 0.35", "from_the_nearest_atom_with_the_most_spin_Å": 1.92, "neighbours": "4 N at 1.92 to 1.96 Å", "spin_on_each_atom": {"HSE06": -0.005, "DD-PBE0": -0.005, "r²SCAN": -0.007, "PBEsol": -0.003, "PBEsol on the mesh": -0.003}, "spin_in_its_sphere_in_HSE06": {"s": -0.006, "p": -0.012, "d": 0.009}, "isotropic_a_MHz": {"HSE06": -101, "DD-PBE0": -96.2, "r²SCAN": -101, "PBEsol": -77.1, "PBEsol on the mesh": -75.0}, "axial_b_MHz": {"HSE06": 0.93, "DD-PBE0": 0.83, "r²SCAN": 1.06, "PBEsol": 1.29, "PBEsol on the mesh": 1.22}, "principal_values_in_HSE06_MHz": [-102, -102, -99.3], "axis_of_b_in_HSE06": "0.87 0.02 -0.49", "quadrupole_coupling_eQVzz/h_MHz": {"HSE06": 14.0, "DD-PBE0": 13.8, "r²SCAN": 13.5, "PBEsol": 13.1, "PBEsol on the mesh": 12.9}, "η_in_HSE06": 0.23}, {"nucleus": "⁶⁹Ga", "count": 1, "place_Å": "1.57 1.83 -2.31", "from_the_nearest_atom_with_the_most_spin_Å": 1.93, "neighbours": "4 N at 1.93 to 1.95 Å", "spin_on_each_atom": {"HSE06": -0.002, "DD-PBE0": -0.002, "r²SCAN": -0.004, "PBEsol": 0.001, "PBEsol on the mesh": 0.001}, "spin_in_its_sphere_in_HSE06": {"s": -0.005, "p": -0.011, "d": 0.01}, "isotropic_a_MHz": {"HSE06": -95.7, "DD-PBE0": -91.0, "r²SCAN": -96.7, "PBEsol": -72.0, "PBEsol on the mesh": -71.5}, "axial_b_MHz": {"HSE06": 3.37, "DD-PBE0": 3.31, "r²SCAN": 3.15, "PBEsol": 3.08, "PBEsol on the mesh": 3.07}, "principal_values_in_HSE06_MHz": [-101, -97.5, -89.0], "axis_of_b_in_HSE06": "0.72 0.42 0.56", "quadrupole_coupling_eQVzz/h_MHz": {"HSE06": -9.94, "DD-PBE0": -9.8, "r²SCAN": -9.48, "PBEsol": -9.52, "PBEsol on the mesh": -9.71}, "η_in_HSE06": 0.81}, {"nucleus": "¹⁴N", "count": 1, "place_Å": "4.78 1.83 -0.32", "from_the_nearest_atom_with_the_most_spin_Å": 2.98, "neighbours": "4 Ga at 1.95 to 1.96 Å", "spin_on_each_atom": {"HSE06": 0.036, "DD-PBE0": 0.038, "r²SCAN": 0.039, "PBEsol": 0.04, "PBEsol on the mesh": 0.039}, "spin_in_its_sphere_in_HSE06": {"s": 0.002, "p": 0.026}, "isotropic_a_MHz": {"HSE06": 4.8, "DD-PBE0": 4.42, "r²SCAN": 5.06, "PBEsol": 3.18, "PBEsol on the mesh": 3.74}, "core's_part_of_a_in_HSE06_MHz": -1.96, "axial_b_MHz": {"HSE06": 2.08, "DD-PBE0": 2.18, "r²SCAN": 2.26, "PBEsol": 2.17, "PBEsol on the mesh": 2.09}, "principal_values_in_HSE06_MHz": [8.97, 2.72, 2.72], "axis_of_b_in_HSE06": "1.00 0.09 -0.04", "quadrupole_coupling_eQVzz/h_MHz": {"HSE06": -0.09, "DD-PBE0": -0.09, "r²SCAN": -0.09, "PBEsol": -0.09, "PBEsol on the mesh": -0.09}}, {"nucleus": "¹⁴N", "count": 1, "place_Å": "3.19 4.61 -0.31", "from_the_nearest_atom_with_the_most_spin_Å": 2.97, "neighbours": "4 Ga at 1.94 to 1.96 Å", "spin_on_each_atom": {"HSE06": 0.035, "DD-PBE0": 0.037, "r²SCAN": 0.038, "PBEsol": 0.039, "PBEsol on the mesh": 0.036}, "spin_in_its_sphere_in_HSE06": {"s": 0.002, "p": 0.026}, "isotropic_a_MHz": {"HSE06": 4.46, "DD-PBE0": 4.06, "r²SCAN": 4.63, "PBEsol": 2.71, "PBEsol on the mesh": 3.38}, "core's_part_of_a_in_HSE06_MHz": -1.9, "axial_b_MHz": {"HSE06": 2.03, "DD-PBE0": 2.11, "r²SCAN": 2.19, "PBEsol": 2.11, "PBEsol on the mesh": 1.95}, "principal_values_in_HSE06_MHz": [8.52, 2.44, 2.43], "axis_of_b_in_HSE06": "0.58 0.81 -0.06", "quadrupole_coupling_eQVzz/h_MHz": {"HSE06": 0.05, "DD-PBE0": 0.05, "r²SCAN": 0.06, "PBEsol": 0.08, "PBEsol on the mesh": 0.08}}, {"nucleus": "⁶⁹Ga", "count": 1, "place_Å": "4.77 3.67 0.32", "from_the_nearest_atom_with_the_most_spin_Å": 3.49, "neighbours": "4 N at 1.95 Å", "spin_on_each_atom": {"HSE06": -0.002, "DD-PBE0": -0.001, "r²SCAN": -0.002, "PBEsol": -0.001, "PBEsol on the mesh": -0.001}, "spin_in_its_sphere_in_HSE06": {"p": -0.001}, "isotropic_a_MHz": {"HSE06": -7.43, "DD-PBE0": -7.56, "r²SCAN": -8.82, "PBEsol": -8.49, "PBEsol on the mesh": -8.43}, "axial_b_MHz": {"HSE06": 0.47, "DD-PBE0": 0.47, "r²SCAN": 0.5, "PBEsol": 0.43, "PBEsol on the mesh": 0.41}, "principal_values_in_HSE06_MHz": [-8.07, -7.73, -6.48], "axis_of_b_in_HSE06": "0.85 0.48 0.22", "quadrupole_coupling_eQVzz/h_MHz": {"HSE06": 1.7, "DD-PBE0": 1.68, "r²SCAN": 1.77, "PBEsol": 1.74, "PBEsol on the mesh": 1.87}, "η_in_HSE06": 0.83}, {"nucleus": "⁶⁹Ga", "count": 1, "place_Å": "-1.60 1.84 -2.21", "from_the_nearest_atom_with_the_most_spin_Å": 3.87, "neighbours": "4 N at 1.85 to 1.98 Å", "spin_on_each_atom": {"HSE06": -0.001, "DD-PBE0": -0.001, "r²SCAN": -0.001, "PBEsol": 0.0, "PBEsol on the mesh": 0.0}, "spin_in_its_sphere_in_HSE06": {"p": -0.001}, "isotropic_a_MHz": {"HSE06": -6.84, "DD-PBE0": -8.59, "r²SCAN": -13.7, "PBEsol": -20.5, "PBEsol on the mesh": -18.7}, "axial_b_MHz": {"HSE06": 0.3, "DD-PBE0": 0.28, "r²SCAN": 0.28, "PBEsol": 0.08, "PBEsol on the mesh": 0.09}, "principal_values_in_HSE06_MHz": [-7.18, -7.11, -6.25], "axis_of_b_in_HSE06": "0.84 0.06 0.54", "quadrupole_coupling_eQVzz/h_MHz": {"HSE06": -28.4, "DD-PBE0": -27.9, "r²SCAN": -26.9, "PBEsol": -25.7, "PBEsol on the mesh": -25.6}, "η_in_HSE06": 0.1}], "agreement_between_methods": {"about": "Each is against HSE06. The overlap is 1 − Σ|s − s′|/Σ(|s| + |s′|) over all atoms, and is 1 where their spins are the same. The counts and the mean are over the shells above that have a principal value of 5 MHz or more in HSE06, and the mean is of the changes' sizes, in the principal value whose axis lies nearest to that of HSE06's largest.", "DD-PBE0": {"overlap_of_the_atoms'_spins": 0.97, "shells_with_the_same_sign_of_a": "8 of 8", "same_strongest_shell": true, "mean_change_in_the_largest_principal_value_percent": 6}, "r²SCAN": {"overlap_of_the_atoms'_spins": 0.93, "shells_with_the_same_sign_of_a": "8 of 8", "same_strongest_shell": true, "mean_change_in_the_largest_principal_value_percent": 17}, "PBEsol": {"overlap_of_the_atoms'_spins": 0.77, "shells_with_the_same_sign_of_a": "8 of 8", "same_strongest_shell": false, "mean_change_in_the_largest_principal_value_percent": 40}}, "host_crystal": {"space_group": "P6_3mc", "primitive_cell_Å": ["3.1839 0.0000 0.0000", "-1.5920 2.7574 0.0000", "0.0000 0.0000 5.1846"], "supercell_matrix": [[3, -1, 1], [-2, -3, 2], [1, -2, -2]], "nearest_image_Å": 12.6}, "run_times": ["a rough start in PBEsol or PBEsol+U, an HSE06 relaxation, and the couplings in HSE06 and then in the three other methods, and in PBEsol on a mesh, in VASP (154 atoms): 8,876 s on 32 vCPUs (AMD EPYC)."]}